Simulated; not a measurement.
{"formula": "ZnNiFe4O8", "space_group": "R3m", "property": "surface energy and band edges", "of": {"face": "(0 1 -1 2)", "terminations": ["Fe2O4, with Fe at 1.06 Å beneath it as cut", "Zn, with NiFeO2 at 1.00 Å beneath it as cut"]}, "method": {"name": "r²SCAN+U (U = 2.4 eV on Ni and 2.5 eV on Fe) on a slab", "program": "dft"}, "notes": ["The cut breaks 8.5 Fe–O (2.05 to 2.07 Å), 5.7 Zn–O (1.95 to 1.97 Å) and 2.8 Ni–O (2.08 Å) bonds per nm², for the two new faces together.", "The slab's two sides differ, so its energy and stress are their means, and any pair of numbers is in the order of the terminations.", "With a U, the d or f electrons at a face may have several states, and no other was sought.", "The slab is bare and stoichiometric. A learned potential (PET-OMat) chose its cut.", "The remaining notes are on the crystal's structure and ground state.", "In our tests on oxides, the gap in r²SCAN with a U missed measured ones by 0.5 eV on average, and was about as often too wide as too narrow.", "r²SCAN+U can choose the wrong magnetic order, or give one to a crystal that really has none."], "caution": "Some of these results are doubtful; see the notes after them.", "structure": {"cell": {"a": 5.959, "c": 14.468}, "sites": [["Zn", "3a", 0, 0, 0], ["Ni", "3a", 0, 0, 0.3774], ["Fe", "3a", 0, 0, 0.7553], ["Fe", "9b", 0.1647, 0.8353, 0.2118], ["O", "3a", 0, 0, 0.136], ["O", "3a", 0, 0, 0.6224], ["O", "9b", 0.1596, 0.8404, 0.4655], ["O", "9b", 0.1783, 0.8217, 0.9555]], "relaxed_in": "r²SCAN+U (U = 2.4 eV on Ni and 2.5 eV on Fe)", "starting_structure": "a calculated one from the Materials Project", "slab": {"atoms": 70, "thickness_A": 21.0, "surface_cell": {"a": 5.92, "b": 5.96, "gamma": 90.0}}}, "values": {"mean_surface_energy_J_per_m2": null, "ionisation_energy_eV": null, "electron_affinity_eV": null}, "ground_state": {"method": "r²SCAN+U", "program": "dft", "energy_above_hull_meV_per_atom": 8, "magnetic_order": "ferrimagnetic"}, "notes_on_the_results": {"notes": ["Those differ slightly, which adds to the error of any difference between the runs, and can by itself fail a check.", "As cut, the slab has an electric field inside, from a polar cut or from charge that passes between its sides, and it wasn't relaxed. Another termination of this face needn't have one. Such a field tilts a slab's levels, and makes its energy depend on its thickness. So its figures are unreliable, and none is given as a value."], "on_the_method": {"known_error": "None applies, since it gives no value."}}, "run_times": {"this_property": ["The learned potential PET-OMat, first guess at the structure, which DFT may not use (14 atoms): 8 s on 4 vCPUs (AMD EPYC).", "The learned potential PET-OMat, screening and relaxations of candidate slabs, 3 runs (at most 96 atoms): from 1.8 min (1 face) to 5.3 min (13 faces) on 16 vCPUs (AMD EPYC), summing to 11 min.", "r²SCAN+U single point, 25 runs (spin-polarised): from 24 s (28 atoms, 40 k-points) to 21 min (84 atoms, 60 k-points, cell with vacuum) on 16 vCPUs (Intel Xeon), summing to 3.0 h.", "r²SCAN+U single point, 3 runs (14 atoms, spin-polarised): from 46 s (80 k-points) to 61 s (96 k-points) on 4 vCPUs (Intel Xeon), summing to 2.6 min.", "r²SCAN+U single point, 6 runs (140 atoms, spin-polarised, cell with vacuum): from 30 min to 71 min (both of those: 49 k-points) on 32 vCPUs (Intel Xeon), summing to 4.7 h.", "r²SCAN+U relaxation in a fixed cell, 5 runs (spin-polarised, cell with vacuum): from 96 s (84 atoms, 4 k-points, 5 steps) to 38 min (140 atoms, 9 k-points, 6 steps) on 16 vCPUs, summing to 69 min.", "r²SCAN+U relaxation in a fixed cell, 3 runs (140 atoms, spin-polarised, cell with vacuum): from 24 min (25 k-points, 3 steps) to 32 min (28 k-points, 8 steps) on 32 vCPUs (Intel Xeon), summing to 80 min.", "r²SCAN+U single point with band energies (140 atoms, 49 k-points, bands at 20 k-points, spin-polarised, cell with vacuum): 41 min on 32 vCPUs (Intel Xeon).", "r²SCAN+U single point with band energies (14 atoms, 4×4×4 k-mesh, bands at 1 k-point, spin-polarised): 20 s on 4 vCPUs (Intel Xeon).", "HSE06 single point with band energies (14 atoms, 4×4×4 k-mesh, bands at 2 k-points, spin-polarised): 89 s on 16 vCPUs (Intel Xeon).", "HSE06 single point (84 atoms, 9 k-points, spin-polarised, cell with vacuum): 39 min on 16 vCPUs (Intel Xeon).", "HSE06 single point, 2 runs (84 atoms, 8 k-points, spin-polarised, cell with vacuum): 16 to 17 min each on 32 vCPUs (Intel Xeon).", "r²SCAN+U relaxation in a fixed cell (84 atoms, 6 k-points, spin-polarised, cell with vacuum, 7 steps): 54 min on 16 vCPUs (Intel Xeon).", "Together these used 328 vCPU-hours.", "These runs were for 6 cuts of its faces together."]}}